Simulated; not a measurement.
{"formula": "MoTe2", "space_group": "P-6m2", "property": "effective masses", "method": {"name": "r²SCAN+rVV10 without spin–orbit coupling or phonons, as the bare bands' conductivity masses, averaged over each edge's carriers at 300 K", "program": "The DFT code and BoltzTraP2 26.3.1", "known_error": "In our tests against HSE06 with spin–orbit coupling, r²SCAN's mean masses were 8% off for the electrons of 12 semiconductors and 13% off for the holes of nine, which were mostly too light."}, "notes": ["A carrier's mass is the harmonic mean over directions.", "The distance to the next band is the least at one k-point, among the states within 0.1 eV of the edge.", "Spin–orbit coupling on its heavy atoms can change the masses markedly.", "Coordinates of k are in the reciprocal axes of the conventional cell.", "The remaining notes are on the crystal's structure and ground state.", "Without spin–orbit coupling, a narrow gap in r²SCAN+rVV10 of a compound of Sb, Te, Hg or Tl can be too wide as well as too narrow.", "With spin–orbit coupling a gap in r²SCAN+rVV10 is usually too narrow, so it needn't be nearer the real one than the gap without."], "structure": {"cell": {"a": 3.537, "c": 7.83}, "sites": [["Mo", "1a", 0, 0, 0], ["Te", "2h", "1/3", "2/3", 0.2294]], "relaxed_in": "r²SCAN+rVV10", "starting_structure": "a calculated one from the Alexandria database"}, "values": {"electron_mass_mₑ": 0.71, "electron_masses_by_direction_mₑ": {"in the ab plane": 0.65, "along c": 0.9}, "electron_density_of_states_mass_mₑ": 2.6, "effective_density_of_conduction_states_at_300_K_per_cm3": 1.1e+20, "conduction_bottom_at": "near k = (0.2, 0.19, 0)", "distance_to_the_next_conduction_band_eV": 0.54, "hole_mass_mₑ": 1.1, "hole_masses_by_direction_mₑ": {"in the ab plane": 0.76, "along c": 5.6}, "hole_density_of_states_mass_mₑ": 2.0, "effective_density_of_valence_states_at_300_K_per_cm3": 7.1e+19, "valence_top_at": "H", "distance_to_the_next_valence_band_eV": 1.5}, "ground_state": {"method": "r²SCAN+rVV10", "program": "dft", "energy_above_hull_meV_per_atom": 34, "magnetic_order": "none"}, "notes_on_the_results": {"notes": ["The remaining notes are on the crystal's structure and ground state.", "The crystal lies 34 meV per atom above another structure of this formula, a measured one (COD 9009147) in space group P6_3/mmc."]}, "run_times": {"this_property": ["r²SCAN+rVV10 single point with band energies, 6 runs (3 atoms, 147 k-points): from 4 s (bands at 1 k-point) to 19 s (bands at 320 k-points) on 4 vCPUs, summing to 59 s.", "BoltzTraP2, band interpolation and Boltzmann transport (3 atoms, 3 bands, 490 irreducible k-points): 9 s on 4 vCPUs (Intel Xeon).", "Together these used 4.5 vCPU-minutes."]}}